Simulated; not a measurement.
{"formula": "NbPd5As", "space_group": "P4/mmm", "property": "magnetic ground state among collinear orders", "method": {"name": "r²SCAN", "program": "dft", "known_error": "On metals with no moment on V to Ni or in an f shell in our tests, it told rightly whether a magnet has a net moment or is an antiferromagnet in 4 of 7, gave moments to 7 of 18 that have no magnetic order, and made weak magnets' moments several times too large. Its competing phases and elements may have used any of our builds. Put on one zero, their energies agreed within 0.13 meV per atom in nine of ten, but about one magnetic run in fifty ended in another state."}, "notes": ["The moments are spins alone, and a site's is that within a sphere whose radius is about 0.4 of its atom's shortest bond.", "The polarisation is averaged over about 0.1 eV."], "caution": "Some of these results are doubtful; see the notes after them.", "values": {"magnetic_order": "ferromagnetic", "kind_of_order_is_decided_in_this_method": false, "net_moment_μB_per_formula_unit": 0.51, "magnetisation_T": 0.053, "site_moments_μB": {"Nb": 0.33}, "spin_polarisation_at_fermi_level_percent": 39, "list_of_orders": [{"order": "parallel spins", "energy_meV_per_magnetic_atom": 0}, {"order": "no moments", "energy_meV_per_magnetic_atom": 0.3}, {"order": "spins opposed in all of the Nb–Nb pairs at 3.97 Å", "energy_meV_per_magnetic_atom": 0.6}]}, "structure": {"cell": {"a": 3.973, "c": 7.091}, "sites": [["Nb", "1a", 0, 0, 0], ["Pd", "1c", 0.5, 0.5, 0], ["Pd", "4i", 0, 0.5, 0.2761], ["As", "1d", 0.5, 0.5, 0.5]], "relaxed_in": "r²SCAN", "starting_structure": "a calculated one from the Alexandria database"}, "ground_state": {"method": "r²SCAN", "program": "dft", "energy_above_hull_meV_per_atom": 55}, "notes_on_the_results": {"notes": ["By their coarse meshes of k-points, the list's energies can be several meV off.", "The magnetic order is undecided, since the lowest states are too close to rank with confidence. One of them has opposed spins and no net moment, and the values are for another. DFT often gives a metal weak moments that the real one lacks, so this one's may not be real.", "This is the lowest state found from eight collinear starts. The list's distances and energies, per Nb, are from rougher runs with fewer k-points, on the structure relaxed from parallel spins. With the full k-points, and relaxed only where that promised a gain, the best other state (spins opposed in all of the pairs at 3.97 Å) lies 1.7 meV per Nb higher."]}}